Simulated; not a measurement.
{"formula": "BaPt5", "space_group": "P6/mmm", "property": "phonon-limited electrical resistivity", "method": {"name": "Harmonic phonons and their coupling to the electrons by linear response in PBEsol, with spin–orbit coupling, and then the Boltzmann equation, whose result our own script scales to the converged plasma energy", "program": "dft", "known_error": "In our tests on 16 heavy metals it gave 0.6 to 1.3 times the measured resistivities, and typically 0.85 times."}, "notes": ["The mesh of phonons stands for a supercell 11 Å wide. The electrons' smearing of 0.4 eV, with which the phonons were calculated, can hide a weak charge-density wave. For the sums over the Fermi surface, the phonons and their coupling were interpolated onto a much denser mesh.", "The resistivity that is given without an axis is the inverse of the conductivity's mean over directions, the mean free path is a mean too, and the plasma energy a root mean square.", "In our tests on 19 superconductors, which were without spin–orbit coupling, λ in PBEsol missed the value inferred from experiment by a factor of 1.4 on average.", "It's in PBEsol since the DFT code's linear response in r²SCAN doesn't take spin–orbit coupling."], "caution": "Some of these results are doubtful; see the notes after them.", "values": {"resistivity_300K_microohm_cm": 26, "resistivity_by_axis_300K_microohm_cm": {"a": 30, "c": 21}, "resistivity_rise_300K_percent_per_K": 0.35, "resistivity_77K_microohm_cm": 5.3, "resistivity_of_8nm_wire_along_best_of_three_axes_300K_microohm_cm": 30, "current_weighted_mean_free_path_300K_nm": 7.0, "drude_lifetime_300K_fs": 14, "electronic_thermal_conductivity_by_wiedemann_franz_300K_W_per_m_K": 28, "plasma_energy_eV": 3.7, "plasma_energy_by_axis_eV": {"a": 3.5, "c": 4.0}, "root_mean_square_fermi_speed_1e6_m_per_s": 0.46, "states_of_both_spins_at_fermi_level_per_eV_per_atom": 0.47, "electron_phonon_coupling_lambda": 0.27, "transport_electron_phonon_coupling": 0.3, "phonon_energy_below_which_half_of_the_transport_coupling_lies_meV": 10, "phonon_energy_below_which_half_of_the_resistivity_at_77K_lies_meV": 9.9}, "structure": {"cell": {"a": 5.572, "c": 4.323}, "sites": [["Ba", "1a", 0, 0, 0], ["Pt", "2c", "1/3", "2/3", 0], ["Pt", "3g", 0.5, 0, 0.5]], "relaxed_in": "r²SCAN", "starting_structure": "a calculated one from the Materials Project"}, "ground_state": {"method": "r²SCAN", "program": "dft", "energy_above_hull_meV_per_atom": 0, "magnetic_order": "none"}, "notes_on_the_results": {"notes": ["The values aren't for the structure given, but for the one to which it relaxes again in PBEsol without spin–orbit coupling, where its volume is 2.5% smaller.", "The density of states is averaged over much less than 0.1 eV, and a mean over that range differs from it.", "In μΩ cm, the resistivity is 1207 times the transport coupling, λ_tr, over the square of the plasma energy in eV, times 0.98 for how fully 300 K excites the phonons, and times 0.98 for the rest: the current favours the states that scatter least, and the bands change within kT of the Fermi level. The rise with temperature and the value at 77 K are by Ziman's formula, which at 77 K lay 10 to 80% above the full Boltzmann equation in our tests.", "The wire is a square one along c, the best of three directions at right angles, whose walls scatter every electron diffusely. Wires in other directions may differ: in our two tests on cubic metals, they gave up to 7% more in NiAl, and about twice as much in ReO₃.", "The mean free path isn't scaled to the converged plasma energy, and its convergence with the mesh for the Fermi surface wasn't checked. With an eighth of the points on the mesh for the Fermi surface, the resistivity comes out 13% higher, and changes by up to 17% along single directions, and the wire's differs by under 1%. That is usually mostly the coarser mesh's own error, and no error bar. The density of states on the mesh for the Fermi surface is 3% above the converged one, so λ is probably about as much too high. The figure that is given for the states at the Fermi level is the converged one, and not the mesh's. The phonons' own mesh wasn't refined. At q = (0, 0, 0.5) and q = (0.5, 0, 0.5) in the reciprocal axes of the cell that is given, where a distortion would double the primitive cell, the phonons are merely interpolated, so an instability there could be missed."]}, "run_times": {"this_property": ["PBEsol single point, 2 runs (6 atoms): 4 s (96 k-points) and 12 s (972 k-points) on 4 vCPUs (AMD EPYC).", "PBEsol relaxation, 2 runs (6 atoms): 13 s (441 k-points, 6 steps) and 13 s (972 k-points, 4 steps) on 4 vCPUs (AMD EPYC).", "PBEsol+SOC DFPT electron–phonon coupling with its ground state, Boltzmann resistivity and Eliashberg equations (6 atoms, 324 k-points, 12-point q-mesh, 6,144-point fine k- and q-mesh): 49 min on 60 vCPUs (AMD EPYC).", "Together these used 49 vCPU-hours."]}}